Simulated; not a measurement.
{"formula": "CaMg5P4", "space_group": "P-3m1", "property": "effective masses", "method": {"name": "r²SCAN without spin–orbit coupling or phonons, as the bare bands' conductivity masses, averaged over each edge's carriers at 300 K", "program": "The DFT code and BoltzTraP2 26.3.1", "known_error": "In our tests against HSE06 with spin–orbit coupling, r²SCAN's mean masses were 8% off for the electrons of 12 semiconductors and 13% off for the holes of nine, which were mostly too light."}, "notes": ["A carrier's mass is the harmonic mean over directions.", "The distance to the next band is the least at one k-point, among the states within 0.1 eV of the edge.", "Coordinates of k are in the reciprocal axes of the conventional cell.", "The remaining notes are on the crystal's structure and ground state.", "The gap in r²SCAN is typically 20 to 30% too narrow, by our tests."], "caution": "Some of these results are doubtful; see the notes after them.", "values": {"electron_mass_mₑ": 0.49, "electron_masses_by_direction_mₑ": {"in the ab plane": 0.33, "along c": 15}, "electron_density_of_states_mass_mₑ": 2.2, "effective_density_of_conduction_states_at_300_K_per_cm3": 8.3e+19, "conduction_bottom_at": "near k = (0.5, 0, 0.33)", "distance_to_the_next_conduction_band_eV": 0.38, "hole_mass_mₑ": 0.45, "hole_masses_by_direction_mₑ": {"in the ab plane": 1.3, "along c": 0.19}, "hole_density_of_states_mass_mₑ": 0.66, "effective_density_of_valence_states_at_300_K_per_cm3": 1.3e+19, "valence_top_at": "Γ", "distance_to_the_next_valence_band_eV": 0.23}, "structure": {"cell": {"a": 4.188, "c": 13.488}, "sites": [["Ca", "1a", 0, 0, 0], ["Mg", "1b", 0, 0, 0.5], ["Mg", "2d", "1/3", "2/3", 0.1894], ["Mg", "2d", "1/3", "2/3", 0.6709], ["P", "2d", "1/3", "2/3", 0.3864], ["P", "2d", "1/3", "2/3", 0.8684]], "relaxed_in": "r²SCAN", "starting_structure": "a calculated one, made by putting other elements into a structure from the Materials Project or the Crystallography Open Database and relaxing it with the learned potential PET-OMat"}, "ground_state": {"method": "r²SCAN", "program": "dft", "energy_above_hull_meV_per_atom": 21, "magnetic_order": "none"}, "notes_on_the_results": {"notes": ["HSE06 puts the conduction bottom at M, so the electrons' masses may differ from these."]}, "run_times": {"this_property": ["r²SCAN single point with band energies, 2 runs (10 atoms, 72 k-points): 6 s (bands at 1 k-point) and 12 s (bands at 36 k-points) on 4 vCPUs (AMD EPYC).", "r²SCAN single point with band energies, 5 runs (10 atoms, 72 k-points): from 6 s (bands at 258 k-points) to 15 s (bands at 320 k-points) on 16 vCPUs (AMD EPYC), summing to 50 s.", "BoltzTraP2, band interpolation and Boltzmann transport (10 atoms, 5 bands, 660 irreducible k-points): 27 s on 4 vCPUs (AMD EPYC).", "Together these used 16 vCPU-minutes."]}}